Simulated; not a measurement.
{"formula": "CaSc3Cu8", "space_group": "P3m1", "property": "Bader charges", "method": {"name": "r²SCAN, with Bader's analysis of the density", "program": "our DFT code", "known_error": "In our tests on over 100 crystals, our DFT code's and VASP's mean charges of an element differed by 0.01 e in the median, and by about 0.3 e at most, in perchlorates, where our DFT code's match a calculation with all the electrons."}, "notes": ["Sites are numbered by element in the order of the structure's list, and are given only where an element's atoms differ by 0.05 e or more.", "A Bader charge is not an oxidation state: in a salt it's usually smaller, and in an alloy it also counts how the atoms share the space.", "Our own script averages the atoms' charges, and gives any maximum of the density on a bond between two like atoms of a non-metal or metalloid to those atoms.", "Electrons between the atoms, as in an electride, count as an atom's unless the density has a maximum there."], "values": {"mean_charges_e": {"Ca": 1.26, "Sc": 1.48, "Cu": -0.71}, "charges_of_unlike_sites_e": {"Cu1": -0.76, "Cu2": -0.73, "Cu3": -0.67, "Cu4": -0.73}, "mean_basin_volumes_Å3": {"Ca": 12.6, "Sc": 12.0, "Cu": 16.8}}, "structure": {"cell": {"a": 5.064, "c": 8.243}, "sites": [["Ca", "1a", 0, 0, 0], ["Sc", "1a", 0, 0, 0.3907], ["Sc", "1b", "1/3", "2/3", 0.4949], ["Sc", "1b", "1/3", "2/3", 0.8713], ["Cu", "1c", "2/3", "1/3", 0.4359], ["Cu", "1c", "2/3", "1/3", 0.9384], ["Cu", "3d", 0.4988, 0.5012, 0.1937], ["Cu", "3d", 0.8328, 0.1672, 0.683]], "relaxed_in": "r²SCAN", "starting_structure": "a calculated one from the Alexandria database"}, "ground_state": {"method": "r²SCAN", "program": "our DFT code", "energy_above_hull_meV_per_atom": 44, "magnetic_order": "none"}, "run_times": {"this_property": ["Our DFT code, r²SCAN single point with Bader charges (12 atoms, 576 k-points): 2.7 min on 4 vCPUs (Intel Xeon)."]}}